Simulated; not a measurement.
{"formula": "Zr2TiC3", "space_group": "P-3m1", "property": "surface energy and work function", "of": {"face": "(1 0 -1 2)", "termination": "Zr2TiC3, with Zr2TiC3 at 2.30 Å beneath it as cut"}, "method": {"name": "r²SCAN on a slab", "program": "dft", "known_error": "In our r²SCAN tests, work functions were 0.2 eV too low on average and up to 0.7 (37 faces of 16 crystals), and five elements' mean surface energies within 21% of measurement; compounds' are untested."}, "notes": ["The surface stress is rough: in our test on one face of a metal, it went from 0.8 to 1.9 N/m with the mesh and the thickness.", "The cut breaks 12.6 Zr–C (2.33 Å) and 6.3 Ti–C (2.24 Å) bonds per nm², for the two new faces together.", "The slab is bare and stoichiometric. A learned potential (PET-OMat) chose its cut and starting positions, from which r²SCAN relaxed it. A reconstruction may have been missed, and no other thickness was tried."], "values": {"surface_energy_J_per_m2": 1.67, "work_function_eV": 4.18, "tensile_surface_stress_averaged_over_directions_N_per_m": 3.2, "outer_atoms_move_out_from_slab_middle_A": {"C": {"least": -0.06, "greatest": 0.05}, "Zr": -0.03, "Ti": -0.2}}, "structure": {"cell": {"a": 3.253, "c": 7.93}, "sites": [["Zr", "2d", "1/3", "2/3", 0.3263], ["Ti", "1a", 0, 0, 0], ["C", "1b", 0, 0, 0.5], ["C", "2d", "1/3", "2/3", 0.8467]], "relaxed_in": "r²SCAN", "starting_structure": "a calculated one from the Open Quantum Materials Database", "slab": {"atoms": 30, "thickness_A": 11.5, "surface_cell": {"a": 3.25, "b": 9.73, "gamma": 90.0}}}, "ground_state": {"method": "r²SCAN", "program": "dft", "energy_above_hull_meV_per_atom": 56, "magnetic_order": "none"}, "run_times": {"this_property": ["The learned potential PET-OMat, first guess at the structure, which DFT may not use (6 atoms): 9 s on 4 vCPUs (AMD EPYC).", "The learned potential PET-OMat, screening and relaxations of candidate slabs, 3 runs (at most 112 atoms): from 39 s (1 face) to 3.7 min (14 faces) on 16 vCPUs, summing to 5.4 min.", "r²SCAN relaxation in a fixed cell (30 atoms, 48 k-points, cell with vacuum, 4 steps): 94 s on 4 vCPUs (Intel Xeon Platinum 8259CL).", "r²SCAN single point (30 atoms, 102 k-points, cell with vacuum): 19 s on 16 vCPUs (AMD EPYC).", "r²SCAN single point (6 atoms, 2,958 k-points): 60 s on 4 vCPUs (Intel Xeon 6975P-C).", "r²SCAN relaxation in a fixed cell, 2 runs (cell with vacuum): 21 s (30 atoms, 60 k-points, 6 steps) and 3.3 min (60 atoms, 30 k-points, 10 steps) on 16 vCPUs (AMD EPYC).", "r²SCAN single point, 3 runs: from 28 s (30 atoms, 119 k-points, cell with vacuum) to 2.5 min (60 atoms, 63 k-points, cell with vacuum) on 16 vCPUs (Intel Xeon), summing to 3.8 min.", "r²SCAN single point (6 atoms, 2,856 k-points): 88 s on 4 vCPUs (Intel Xeon).", "Together these used 3.8 vCPU-hours.", "These runs were for 3 cuts of its faces together."]}}